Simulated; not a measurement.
{"formula": "CrMo2Se2S4", "space_group": "R3m", "property": "electric field gradients and quadrupole couplings", "method": {"name": "r²SCAN+rVV10", "program": "dft", "known_error": "In our tests on 74 crystals, none a known magnet or with a U, 83 quadrupole couplings lay typically 10% from the measured ones, but small ones can be far off, and in four salts with nearly degenerate d orbitals Fe's Mössbauer splittings were mostly 1.6 to 3 times too large."}, "notes": ["The gradients are for atoms at rest. Vzz is the tensor's principal value of largest size. A coupling is the size of eQVzz/h, for the isotope's tabulated quadrupole moment Q (Stone, IAEA, INDC(NDS)-0833, 2021). A site's number counts its element's sites in the structure's order.", "The gradients are those of the magnetic state, whose order, uneven filling of the orbitals or slight distortion can give a site a gradient or an asymmetry that the structure's symmetry forbids. Where it makes a site's atoms differ, the largest is given. An NQR line leaves out the hyperfine field of that order, which would split it.", "The remaining notes are on the crystal's structure and ground state.", "r²SCAN+rVV10 can choose the wrong magnetic order, or give one to a crystal that really has none."], "caution": "The crystal's structure or ground state is in some doubt; see the notes after the results.", "values": {"sites": {"Cr": {"Vzz_1e21_V_per_m2": -3.8, "asymmetry": 0.75, "isotope": "53Cr", "quadrupole_coupling_size_MHz": 13.8, "highest_NQR_line_MHz": 7.51}, "Mo1": {"Vzz_1e21_V_per_m2": -8.06, "asymmetry": 0.04, "isotope": "95Mo", "quadrupole_coupling_size_MHz": 4.29, "highest_NQR_line_MHz": 1.29}, "Mo2": {"Vzz_1e21_V_per_m2": -8.13, "asymmetry": 0.04, "isotope": "95Mo", "quadrupole_coupling_size_MHz": 4.32, "highest_NQR_line_MHz": 1.3}, "Se1": {"Vzz_1e21_V_per_m2": -13.3, "asymmetry": 0.12}, "Se2": {"Vzz_1e21_V_per_m2": -13.1, "asymmetry": 0.13}, "S1": {"Vzz_1e21_V_per_m2": -5.6, "asymmetry": 0.0, "Vzz_axis": "along c", "isotope": "33S", "quadrupole_coupling_size_MHz": 9.4, "highest_NQR_line_MHz": 4.7}, "S2": {"Vzz_1e21_V_per_m2": -5.67, "asymmetry": 0.0, "Vzz_axis": "along c", "isotope": "33S", "quadrupole_coupling_size_MHz": 9.51, "highest_NQR_line_MHz": 4.75}, "S3": {"Vzz_1e21_V_per_m2": -5.67, "asymmetry": 0.0, "Vzz_axis": "along c", "isotope": "33S", "quadrupole_coupling_size_MHz": 9.51, "highest_NQR_line_MHz": 4.76}, "S4": {"Vzz_1e21_V_per_m2": -5.55, "asymmetry": 0.0, "Vzz_axis": "along c", "isotope": "33S", "quadrupole_coupling_size_MHz": 9.31, "highest_NQR_line_MHz": 4.66}}}, "structure": {"cell": {"a": 3.203, "c": 56.737}, "sites": [["Cr", "3a", 0, 0, 0], ["Mo", "3a", 0, 0, 0.2213], ["Mo", "3a", 0, 0, 0.4454], ["Se", "3a", 0, 0, 0.3052], ["Se", "3a", 0, 0, 0.3615], ["S", "3a", 0, 0, 0.0849], ["S", "3a", 0, 0, 0.1394], ["S", "3a", 0, 0, 0.5274], ["S", "3a", 0, 0, 0.5819]], "relaxed_in": "r²SCAN+rVV10", "starting_structure": "a calculated one from the Alexandria database"}, "ground_state": {"method": "r²SCAN+rVV10", "program": "dft", "energy_above_hull_meV_per_atom": 62, "magnetic_order": "antiferromagnetic"}, "notes_on_the_results": {"notes": ["By Löwdin's projections, S1's p orbital along the axis of Vzz holds 1.55 electrons, and the two across it 1.39 each on average; S2's p orbital along the axis of Vzz holds 1.55 electrons, and the two across it 1.39 each on average; S3's p orbital along the axis of Vzz holds 1.55 electrons, and the two across it 1.39 each on average. These counts move charge from anions to cations, so they compare only between sites with like neighbours, and to about 0.03 electron. In our tests an imbalance of under 0.2 electron followed the gradient poorly.", "The remaining notes are on the crystal's structure and ground state.", "The crystal's relaxation began in space group P3m1 with 9 atoms in the primitive cell, and didn't keep that symmetry.", "Calculated moments can open a gap as narrow as this crystal's in one that is really a metal, as r²SCAN's do in TaSe₂, though a real gap may also be wider."]}, "run_times": {"this_property": ["r²SCAN+rVV10 single point with electric field gradients (36 atoms, 60 k-points, spin-polarised): 2.2 min on 16 vCPUs (AMD EPYC).", "r²SCAN+rVV10 single point (36 atoms, 60 k-points, spin-polarised): 3.3 min on 16 vCPUs (AMD EPYC).", "Together these used 89 vCPU-minutes."]}}